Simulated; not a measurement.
{"title": "Selective deposition: binding and first reactions of Ge₂H₆ [digermane] on Si(110), with one H on each top Si atom", "notation": "A star marks what is bound to the surface. GeH₃ is germyl.", "series": [{"series": "Selective deposition: Ge₂H₆ [digermane] on each surface", "what_changes": "the surface"}, {"series": "Selective deposition: each precursor on Si(110), with one H on each top Si atom", "what_changes": "the precursor"}], "method": {"slab": "The slab was cut from the bulk crystal, with 5 atomic layers and an H-capped back. The lowest layer and its H are held. For this record DFT relaxed all but the 24 held atoms of the slab's 84 (Si₆₀H₂₄), in a periodic cell of 11.53 by 10.87 Å at 90° (1.25 nm²) that is 30 Å high.", "dft": "Plane-wave PAW DFT in our DFT code, with a cutoff of 510 eV (around which the plane waves fade out), a 2×2 mesh of k-points shifted from Γ by 0.5 and 0.5 of a step, Gaussian smearing of 0.01 eV and a dipole correction. Each gas is one molecule in a box, at the same cutoff. Structures were converged on r²SCAN+rVV10's own forces, to 0.03 eV/Å unless a doubt says otherwise, by our optimiser, in which a learned potential only chooses the next point. Each energy is then a single point with a search for lower electronic states, magnetic ones included. The values in HSE06-D3(BJ), optB88-vdW, rev-vdW-DF2 and ωB97M-V are such single points on r²SCAN+rVV10's structures, and not those methods' own minima or saddles. VASP 6.6.1 repeated r²SCAN+rVV10's single points, with its own PAW datasets and a cutoff of 600 eV.", "search_for_poses": "Poses of the whole molecule were proposed by the learned potential PET-MAD-S 1.6.0 and another learned potential, from 240 starts and by brief heating. DFT relaxed 7 of the lowest. The bound state is the lowest that stayed whole, of those and of the reactions' own starts, and a lower one may exist.", "search_for_reactions": "The sorts of reaction were chosen by rule, from the molecule's groups and the face's sites. Each was searched with the potential PET-MAD (PET-MAD-S 1.6, learned from r²SCAN without spin), with D3(BJ) added, from many docked starts at a few sites of each kind and from the lowest poses, by climbing from half-made bonds and by driving them. A second search with a learned potential proposed further paths. DFT followed the likeliest paths of the likeliest sorts, going by their tops and by how firmly their products are held. A product is its own path's, and a lower one may lie at another site. A saddle has a negative curvature in DFT, and was followed down on both sides. No barrier was searched for between the gas, the bound state and a path's own start. A lower path, or another reaction altogether, may exist.", "warnings": "The optimiser's points go through the program's interface for dynamics, which can warn of a trajectory's energy whenever the search jumps to an unrelated structure. A real change of electronic state at a given structure shows against its single point, and is then listed as a doubt.", "states": "All of these are r²SCAN+rVV10's, unless a key names another method. An atom's number is its place in the cell, and a bonded neighbour is any atom within about 1.3 times the sum of the covalent radii, which at a saddle can be a mere contact. Energies count from the surface before the step, with any arriving gas far away. An imaginary wavenumber is from DFT's curvature along a direction that the optimiser's model gave, so its size is a lower limit. Bader's charges are left out where their basins were doubtful, and on a slab with covalent bonds between like atoms, where their signs can mislead. Löwdin's are on another scale, and are too positive by the electrons that their orbitals miss, as their mean shows. A slab's gap and edges are those of the whole thin slab at its k-points, surface states and underside included, so they aren't the material's own. Those points omit Γ, so they can overstate even the slab's gap, and serve only to compare states. Where a molecule has no bound empty level, its LUMO is a state of its box. The dipole is the whole cell's, and is positive where its positive end is on top. Lists of vibrations hold the other atoms still, and so can give a smaller imaginary one. Positions are those of the molecule and the atoms that hold it, with the vacuum along +z."}, "known_errors": ["This method's transition states missed our check against measurements: r²SCAN+rVV10 put 18 of 19, mostly of small molecules on silicon and metals, lower against the gas than experiments do, and was off by 0.38 eV on average (76% of their mean size, or 3.7 decades in a rate at 250 °C), and rev-vdW-DF2 by 0.30 eV (59%). A second check judged r²SCAN+rVV10's mean errors by pass marks that we fixed beforehand. Its measurements are mostly of small molecules, and its desorptions mostly of weakly bound ones, near 200 K. The 55 free-energy barriers to desorption from metals were 22% off, mostly too high, which passes, but is no better than guessing one value for all (rev-vdW-DF2 was 30% off, mostly too low, and misses). Without Au and Ag r²SCAN+rVV10's error is 32%, which would miss. The 31 on bare oxides and graphite were 18% off, which passes (rev-vdW-DF2 was 29% off, and misses). The 20 prefactors of desorption were 1.5 decades off, mostly too high, which only just passes, but is no better than guessing one value for all. The 16 free-energy barriers to a first reaction on metals were 26% off, mostly too low, which misses (rev-vdW-DF2 was 26% off, mostly too low, and misses). The 14 free-energy barriers to a layer's decomposition on metals were 51% off, mostly too high, which misses, and is no better than guessing one value for all (rev-vdW-DF2 was 50% off, and misses). The worst was four times too high, in a perfect layer that left its fragments no free site, and 3 more layers gave no value. The 10 chances that a precursor reacts at a collision were 4.2 decades off, too high in 8, which misses, and is no better than guessing one value for all (rev-vdW-DF2 was 4.0 decades off, too high in 8, and misses). About half of those references are our estimates from the dose that saturates a face, whereas the calculation is for its best site. The 12 chances that H₂ or CH₄ reacts at a collision with a metal were 1.6 decades off, too high in 12, which passes (rev-vdW-DF2 was 1.0 decades off, too high in 10, and passes). The 43 full layers' densities were 27% off, which misses. On metals the outcome was right for 42 of 43 molecules that react on heating, and 18 of 27 that leave whole, which misses. Another 5 of its slowest cases hadn't ended. No rate was checked for a precursor of Mo, Ru or Hf, on a native oxide, or for any precursor on a layer.", "In r²SCAN+rVV10, 39 bound states moved by 0.02 eV on average (1% of the binding), and by 0.2 eV at most. The tops of 34 fastest reactions moved by 0.11 eV (11% of the barrier): four were lower by 0.1 to 0.5 eV, and three were higher, the worst by 0.8 and 1.2 eV. Once a slower reaction's top fell by 0.5 eV, which made it the fastest. Both searches share their potentials and their rules for sites, so they can miss the same path.", "Outside the rates, energies are electronic ones, extrapolated to no smearing, with no zero-point, thermal or entropy terms and no spin–orbit coupling. They hold for this slab and coverage, and the slab's size wasn't varied for this case.", "The face is one ideal slab, without steps, defects or impurities other than any that its description names, and it carries one such molecule in each cell.", "These are calculated steps on ideal slabs, and no forecast of whether or where a film grows, even where the methods agree. A rule that we built on such steps called 22 of 50 published cases of selective deposition rightly (44%), where always saying “no selectivity” gets 25."], "binding": {"value": {"quantity": "adsorption energy, which is negative where it binds. With its sign turned it's the barrier to desorption, if none lies in the way of adsorption", "eV": {"r²SCAN+rVV10": -0.24, "HSE06-D3(BJ)": -0.37, "optB88-vdW": -0.35, "rev-vdW-DF2": -0.25, "ωB97M-V": -0.32, "r²SCAN+rVV10 in VASP": -0.25}, "agreement": "The slab's 5 methods with dispersion agree on the sign, and span 0.13 eV, or 54% of r²SCAN+rVV10's value."}, "relaxed_poses_above_the_lowest_in_r²SCAN+rVV10_eV": "0.00, 0.00, 0.00, 0.00, 0.00, 0.00, 0.01. These are the relaxations' own energies, before any search for a lower magnetic state.", "held_by": "no bond or hydrogen bond, going by distances", "shortest_distances_Å": {"its Ge to the face's H": 2.97}, "states": {"the surface alone": {"bonded_neighbours_Å": {"H82": "Si58 1.50"}, "loewdin_charges_e": {"H82": -0.05, "mean of all atoms": 0.04}, "gap_eV": {"r²SCAN+rVV10": 2.07, "HSE06-D3(BJ)": 2.5}, "band_edges_from_the_vacuum_eV": {"r²SCAN+rVV10": {"highest_filled": -5.3, "lowest_empty": -3.23}, "HSE06-D3(BJ)": {"highest_filled": -5.52, "lowest_empty": -3.02}}, "dipole_e_Å": 0.0}, "the free molecule": {"bonded_neighbours_Å": {"Ge85": "H86 1.52, H87 1.52, H88 1.52, Ge89 2.40", "Ge89": "H91 1.52, H92 1.52, H90 1.52, Ge85 2.40"}, "loewdin_charges_e": {"Ge85": 0.28, "Ge89": 0.28, "mean of all atoms": 0.04}, "homo_lumo_gap_eV": {"r²SCAN+rVV10": 6.99, "HSE06-D3(BJ)": 7.17}}, "the bound molecule": {"bonded_neighbours_Å": {"H82": "Si58 1.50", "Ge85": "H86 1.53, H87 1.53, H88 1.53, Ge89 2.41", "Ge89": "H91 1.53, H92 1.53, H90 1.53, Ge85 2.41"}, "loewdin_charges_e": {"H82": -0.07, "Ge85": 0.26, "Ge89": 0.26, "mean of all atoms": 0.04}, "gap_eV": {"r²SCAN+rVV10": 2.07, "HSE06-D3(BJ)": 2.5}, "dipole_e_Å": 0.0}}, "vibrations": {"method": "r²SCAN+rVV10, harmonic, with imaginary wavenumbers written as negative", "moving_atoms": "H6Ge2", "zero_point_energy_less_the_reactants_eV": 0.01, "wavenumbers_per_cm": [2148, 2144, 2137, 2136, 2129, 2123, 901, 896, 886, 884, 841, 744, 556, 545, 400, 392, 266, 137, 99, 41, 35, 20, 19, 10]}, "positions_Å": "Si58 7.69 5.43 14.87; H82 7.69 6.33 16.06; Ge85 6.93 7.09 18.83; H86 5.66 6.77 18.04; H87 7.59 8.30 18.19; H88 6.53 7.45 20.26; Ge89 8.41 5.20 18.81; H90 7.75 4.01 18.13; H91 8.79 4.79 20.23; H92 9.69 5.52 18.05"}, "reactions": [{"sort": "scission of its Ge–H bond", "equation": "Ge₂H₆ → GeH₂(GeH₃)* + H*, opening one of the face's Si–Si bonds", "reacting_bonds": {"where_the_path's_search_began": "with the molecule's Ge brought to a SiH bonded to three Si, and its H to a SiH bonded to three Si, across the bond between those", "bonds_to_form": ["Ge85–Si53", "H86–Si60"], "bonds_to_break": ["Ge85–H86", "Si53–Si60"]}, "outcome": "Two saddles were found on the path.", "doubts": ["Some of these results are doubtful; see the notes after them."], "values": [{"quantity": "barrier, from the bound molecule to the highest saddle", "eV": {"r²SCAN+rVV10": 2.37, "HSE06-D3(BJ)": 2.29, "optB88-vdW": 2.32, "rev-vdW-DF2": 2.24, "ωB97M-V": 2.7, "r²SCAN+rVV10 in VASP": 2.38}, "agreement": "The slab's 5 methods with dispersion span 0.46 eV, or 19% of r²SCAN+rVV10's value."}, {"quantity": "energy of the highest saddle, from the reactants apart", "eV": {"r²SCAN+rVV10": 2.13, "HSE06-D3(BJ)": 1.92, "optB88-vdW": 1.96, "rev-vdW-DF2": 1.99, "ωB97M-V": 2.38, "r²SCAN+rVV10 in VASP": 2.13}, "agreement": "The slab's 5 methods with dispersion agree on the sign, and span 0.46 eV, or 22% of r²SCAN+rVV10's value."}, {"quantity": "reaction energy with all the products on the surface, from the reactants apart", "eV": {"r²SCAN+rVV10": 0.64, "HSE06-D3(BJ)": 0.42, "optB88-vdW": 0.52, "rev-vdW-DF2": 0.61, "ωB97M-V": 0.49, "r²SCAN+rVV10 in VASP": 0.63}, "agreement": "The slab's 5 methods with dispersion agree on the sign, and span 0.22 eV, or 34% of r²SCAN+rVV10's value."}], "notes": ["Where two minima follow each other on the path, the saddle between them wasn't located. They can differ in conformation or in bonding.", "HSE06-D3(BJ)'s values are less sure, since the program warned of saddle 1 (dispersion reference change)."], "states": [{"state": "the path's start", "is": "a minimum", "energy_eV": -0.23, "lengths_Å": {"Ge85–Si53": 4.6, "H86–Si60": 3.31, "Ge85–H86": 1.52, "Si53–Si60": 2.35}, "bonded_neighbours_Å": {"Si53": "H77 1.49, Si56 2.34, Si60 2.35, Si44 2.35", "Si60": "H84 1.50, Si53 2.35, Si51 2.35, Si42 2.36", "Ge85": "H86 1.52, H87 1.53, H88 1.53, Ge89 2.40", "H86": "Ge85 1.52"}, "loewdin_charges_e": {"Si53": 0.14, "Si60": 0.13, "Ge85": 0.27, "H86": -0.05, "mean of all atoms": 0.04}, "gap_eV": {"r²SCAN+rVV10": 2.07, "HSE06-D3(BJ)": 2.5}, "dipole_e_Å": 0.01}, {"state": "saddle 1", "is": "a saddle", "energy_eV": 2.0, "lengths_Å": {"Ge85–Si53": 3.31, "H86–Si60": 1.59, "Ge85–H86": 2.24, "Si53–Si60": 2.32}, "angles_deg": {"H86–Ge85–Si53": 56, "Si60–Si53–Ge85": 77, "Ge85–H86–Si60": 138, "Si53–Si60–H86": 89}, "imaginary_wavenumber_per_cm": 173, "bonded_neighbours_Å": {"Si53": "H77 1.72, Si60 2.32, Si56 2.33, Si44 2.35", "Si60": "H84 1.49, H86 1.59, Si53 2.32, Si51 2.35, Si42 2.74", "Ge85": "H88 1.53, H87 1.54, H77 1.71, Ge89 2.41", "H86": "Si60 1.59"}, "loewdin_charges_e": {"Si53": 0.17, "Si60": 0.23, "Ge85": 0.32, "H86": -0.15, "mean of all atoms": 0.04}, "gap_eV": {"r²SCAN+rVV10": 1.41, "HSE06-D3(BJ)": 1.75}, "dipole_e_Å": 0.16, "other_bonds_since_the_reactants": "H77–Ge85 formed"}, {"state": "intermediate 1", "is": "a minimum", "energy_eV": 0.86, "lengths_Å": {"Ge85–Si53": 4.46, "H86–Si60": 1.49, "Ge85–H86": 3.04, "Si53–Si60": 2.33}, "other_bonds_since_the_reactants": "Si42–Si53 and H77–Ge85 formed, and Si42–Si60 and Si53–H77 parted"}, {"state": "intermediate 2", "is": "a minimum", "energy_eV": 2.07, "lengths_Å": {"Ge85–Si53": 3.13, "H86–Si60": 1.53, "Ge85–H86": 5.64, "Si53–Si60": 2.65}, "other_bonds_since_the_reactants": "H77–Ge85 formed"}, {"state": "saddle 2", "is": "a saddle", "energy_eV": 2.13, "lengths_Å": {"Ge85–Si53": 2.65, "H86–Si60": 1.51, "Ge85–H86": 5.31, "Si53–Si60": 2.81}, "angles_deg": {"H86–Ge85–Si53": 54, "Si60–Si53–Ge85": 98, "Ge85–H86–Si60": 33, "Si53–Si60–H86": 171}, "imaginary_wavenumber_per_cm": 204, "bonded_neighbours_Å": {"Si53": "H77 1.72, Si44 2.34, Si56 2.36, Si60 2.81, Ge85 2.65", "Si60": "H84 1.50, H86 1.51, Si51 2.34, Si42 2.37, Si53 2.81", "Ge85": "H87 1.53, H88 1.54, H77 1.71, Ge89 2.41, Si53 2.65", "H86": "Si60 1.51"}, "loewdin_charges_e": {"Si53": -0.02, "Si60": 0.24, "Ge85": 0.32, "H86": -0.13, "mean of all atoms": 0.04}, "gap_eV": {"r²SCAN+rVV10": 1.83, "HSE06-D3(BJ)": 2.26}, "dipole_e_Å": 0.29, "other_bonds_since_the_reactants": "H77–Ge85 formed"}, {"state": "the path's end", "is": "a minimum", "energy_eV": 0.64, "lengths_Å": {"Ge85–Si53": 2.39, "H86–Si60": 1.49, "Ge85–H86": 4.19, "Si53–Si60": 3.56}, "bonded_neighbours_Å": {"Si53": "H77 1.49, Si56 2.35, Si44 2.38, Ge85 2.39", "Si60": "H84 1.48, H86 1.49, Si42 2.32, Si51 2.34", "Ge85": "H88 1.53, H87 1.54, Si53 2.39, Ge89 2.42", "H86": "Si60 1.49"}, "loewdin_charges_e": {"Si53": 0.14, "Si60": 0.26, "Ge85": 0.14, "H86": -0.06, "mean of all atoms": 0.04}, "gap_eV": {"r²SCAN+rVV10": 2.06, "HSE06-D3(BJ)": 2.49}, "dipole_e_Å": -0.03}], "vibrations_at_its_top": {"method": "r²SCAN+rVV10, harmonic, with imaginary wavenumbers written as negative", "moving_atoms": "H8Ge2Si2", "zero_point_energy_less_the_reactants_eV": -0.03, "wavenumbers_per_cm": [2179, 2163, 2127, 2121, 2103, 2048, 2030, 1286, 1119, 1003, 887, 879, 855, 782, 729, 688, 598, 552, 508, 493, 458, 439, 349, 335, 317, 287, 268, 259, 191, 159, 96, 76, 49, 38, 23, -208]}, "positions_Å": {"saddle 2": "Si42 -0.01 6.81 13.02; Si44 1.95 2.66 12.92; Si51 -1.95 4.07 14.93; Si53 1.76 4.14 14.72; Si56 3.76 5.38 14.82; Si60 -0.44 5.84 15.14; H77 2.43 2.83 15.60; H84 0.47 6.02 16.32; Ge85 2.07 3.31 17.21; H86 -1.47 6.88 15.52; H87 3.52 3.67 17.57; H88 1.17 4.51 17.55; Ge89 1.36 1.32 18.38; H90 -0.15 1.29 18.51; H91 1.99 1.48 19.76; H92 1.88 0.05 17.73", "the path's end": "Si42 -0.05 6.87 12.90; Si44 1.93 2.68 13.05; Si51 -1.86 4.09 14.86; Si53 2.51 3.56 15.18; Si56 3.91 5.43 14.92; Si60 -0.25 5.79 14.94; H77 3.59 2.57 15.48; H84 1.13 5.44 15.37; Ge85 1.47 3.48 17.34; H86 -0.74 6.76 15.96; H87 2.42 4.39 18.14; H88 0.09 4.14 17.41; Ge89 1.39 1.36 18.50; H90 -0.06 0.94 18.69; H91 2.04 1.53 19.87; H92 2.12 0.26 17.74"}, "notes_on_the_results": {"doubts": ["Intermediate 2 lies 1.21 eV above intermediate 1. No path up to it was converged, so a higher saddle may lie there.", "By intermediate 1, H77–Ge85 formed, and Si42–Si60 and Si53–H77 parted too. The energies include that."]}}, {"sort": "exchange of its GeH₃ with the face's Si–H", "equation": "Si–H* + Ge₂H₆ → Si–GeH₃* + GeH₄", "reacting_bonds": {"where_the_path's_search_began": "at a SiH bonded to three Si, with that group's own hydrogen", "bonds_to_form": ["H83–Ge89", "Ge85–Si59"], "bonds_to_break": ["Si59–H83", "Ge85–Ge89"]}, "outcome": "One saddle was found on the path. The product has a lower form, which a learned potential found and DFT relaxed, and the way to it wasn't calculated. The reaction energy is that form's.", "doubts": ["Some of these results are doubtful; see the notes after them."], "values": [{"quantity": "barrier, from the bound molecule to the highest saddle", "eV": {"r²SCAN+rVV10": 2.51, "HSE06-D3(BJ)": 2.51, "optB88-vdW": 2.36, "rev-vdW-DF2": 2.31, "ωB97M-V": 2.89, "r²SCAN+rVV10 in VASP": 2.51}, "agreement": "The slab's 5 methods with dispersion span 0.58 eV, or 23% of r²SCAN+rVV10's value."}, {"quantity": "energy of the highest saddle, from the reactants apart", "eV": {"r²SCAN+rVV10": 2.27, "HSE06-D3(BJ)": 2.14, "optB88-vdW": 2.01, "rev-vdW-DF2": 2.06, "ωB97M-V": 2.57, "r²SCAN+rVV10 in VASP": 2.26}, "agreement": "The slab's 5 methods with dispersion agree on the sign, and span 0.56 eV, or 25% of r²SCAN+rVV10's value."}, {"quantity": "reaction energy with the by-product in the gas, from the reactants apart", "eV": {"r²SCAN+rVV10": -0.06, "HSE06-D3(BJ)": -0.18, "optB88-vdW": -0.08, "rev-vdW-DF2": -0.07, "ωB97M-V": -0.08, "r²SCAN+rVV10 in VASP": -0.05}, "agreement": "The slab's 5 methods with dispersion agree on the sign, and span 0.12 eV, about a value near zero."}], "notes": ["HSE06-D3(BJ)'s values are less sure, since the program warned of the saddle (dispersion reference change)."], "states": [{"state": "the saddle", "is": "a saddle", "energy_eV": 2.27, "lengths_Å": {"H83–Ge89": 1.68, "Ge85–Si59": 3.23, "Si59–H83": 1.97, "Ge85–Ge89": 2.79}, "angles_deg": {"Si59–H83–Ge89": 173, "Ge85–Ge89–H83": 61, "H83–Si59–Ge85": 50, "Ge89–Ge85–Si59": 74}, "imaginary_wavenumber_per_cm": 479, "bonded_neighbours_Å": {"Si59": "H87 1.83, Si52 2.35, Si54 2.35, Si41 2.38", "H83": "Ge89 1.68", "Ge85": "H86 1.56, H88 1.57, H87 1.68, Ge89 2.79", "Ge89": "H92 1.52, H91 1.53, H90 1.54, H83 1.68, Ge85 2.79"}, "loewdin_charges_e": {"Si59": 0.16, "H83": -0.09, "Ge85": 0.22, "Ge89": 0.35, "mean of all atoms": 0.04}, "gap_eV": {"r²SCAN+rVV10": 1.79, "HSE06-D3(BJ)": 2.23}, "dipole_e_Å": -0.02, "other_bonds_since_the_reactants": "Si59–H87 formed"}, {"state": "the settled product", "bonded_neighbours_Å": {"Si59": "Si52 2.34, Si54 2.34, Si41 2.36, Ge85 2.39", "Ge85": "H86 1.52, H88 1.53, H87 1.53, Si59 2.39"}, "loewdin_charges_e": {"Si59": 0.03, "Ge85": 0.24, "mean of all atoms": 0.04}, "gap_eV": {"r²SCAN+rVV10": 2.05, "HSE06-D3(BJ)": 2.49}, "dipole_e_Å": -0.02}], "notes_on_the_results": {"doubts": ["Its path stops while the new Ge–Si bond is still long, and the product that is given is the finished one. No barrier between the two was searched for, so the rate is an upper limit.", "Another proposed path, which might be lower, came to nothing in DFT. It reacted in another way first."]}}, {"sort": "exchange of its H with the face's Si–H", "equation": "Si–H* + Ge₂H₆ → Si–GeH₂(GeH₃)* + H₂", "reacting_bonds": {"where_the_path's_search_began": "at a SiH bonded to three Si, with that group's own hydrogen", "bonds_to_form": ["H76–H87", "Ge85–Si52"], "bonds_to_break": ["Si52–H76", "Ge85–H87"]}, "outcome": "One saddle was found on the path. Another proposed path has a saddle 0.10 eV lower in r²SCAN+rVV10, but was passed over, as its product was poorer or its other stages higher or not found.", "doubts": ["Some of these results are doubtful; see the notes after them."], "values": [{"quantity": "barrier, from the bound molecule to the highest saddle", "eV": {"r²SCAN+rVV10": 2.56, "HSE06-D3(BJ)": 2.56, "optB88-vdW": 2.54, "rev-vdW-DF2": 2.44, "ωB97M-V": 2.97, "r²SCAN+rVV10 in VASP": 2.56}, "agreement": "The slab's 5 methods with dispersion span 0.53 eV, or 21% of r²SCAN+rVV10's value."}, {"quantity": "energy of the highest saddle, from the reactants apart", "eV": {"r²SCAN+rVV10": 2.32, "HSE06-D3(BJ)": 2.19, "optB88-vdW": 2.18, "rev-vdW-DF2": 2.19, "ωB97M-V": 2.65, "r²SCAN+rVV10 in VASP": 2.31}, "agreement": "The slab's 5 methods with dispersion agree on the sign, and span 0.47 eV, or 20% of r²SCAN+rVV10's value."}, {"quantity": "reaction energy with all the products on the surface, from the reactants apart", "eV": {"r²SCAN+rVV10": -0.33, "HSE06-D3(BJ)": -0.52, "optB88-vdW": -0.47, "rev-vdW-DF2": -0.38, "ωB97M-V": -0.33, "r²SCAN+rVV10 in VASP": -0.34}, "agreement": "The slab's 5 methods with dispersion agree on the sign, and span 0.19 eV, or 58% of r²SCAN+rVV10's value."}, {"quantity": "reaction energy with the by-product in the gas, from the reactants apart", "eV": {"r²SCAN+rVV10": -0.29, "HSE06-D3(BJ)": -0.46, "optB88-vdW": -0.4, "rev-vdW-DF2": -0.33, "ωB97M-V": -0.28, "r²SCAN+rVV10 in VASP": -0.3}, "agreement": "The slab's 5 methods with dispersion agree on the sign, and span 0.18 eV, or 62% of r²SCAN+rVV10's value."}, {"quantity": "desorption energy of the by-product, which includes the surface's relaxation afterwards, with no barrier searched for", "eV": {"r²SCAN+rVV10": 0.04, "HSE06-D3(BJ)": 0.06, "optB88-vdW": 0.07, "rev-vdW-DF2": 0.05, "ωB97M-V": 0.06, "r²SCAN+rVV10 in VASP": 0.04}, "agreement": "The slab's 5 methods with dispersion agree on the sign, and span 0.03 eV, about a value near zero."}], "states": [{"state": "the saddle", "is": "a saddle", "energy_eV": 2.32, "lengths_Å": {"H76–H87": 1.08, "Ge85–Si52": 2.86, "Si52–H76": 1.7, "Ge85–H87": 1.88}, "angles_deg": {"Si52–H76–H87": 70, "Ge85–H87–H76": 173, "H76–Si52–Ge85": 76, "H87–Ge85–Si52": 34}, "imaginary_wavenumber_per_cm": 1379, "bonded_neighbours_Å": {"Si52": "H87 1.68, H76 1.70, Si59 2.34, Si47 2.37, Si57 2.41, Ge85 2.86", "H76": "Si52 1.70", "Ge85": "H86 1.53, H88 1.53, H87 1.88, Ge89 2.42, Si52 2.86", "H87": "Si52 1.68, Ge85 1.88"}, "loewdin_charges_e": {"Si52": 0.31, "H76": -0.11, "Ge85": 0.07, "H87": 0.1, "mean of all atoms": 0.04}, "gap_eV": {"r²SCAN+rVV10": 1.66, "HSE06-D3(BJ)": 2.07}, "dipole_e_Å": 0.0}, {"state": "the path's end", "is": "a minimum", "energy_eV": -0.33, "lengths_Å": {"H76–H87": 0.74, "Ge85–Si52": 2.4, "Si52–H76": 5.06, "Ge85–H87": 4.31}, "bonded_neighbours_Å": {"Si52": "Si59 2.34, Si57 2.35, Si47 2.36, Ge85 2.40", "H76": "H87 0.74", "Ge85": "H86 1.53, H88 1.54, Si52 2.40, Ge89 2.41", "H87": "H76 0.74"}, "loewdin_charges_e": {"Si52": 0.04, "H76": 0.03, "Ge85": 0.12, "H87": 0.04, "mean of all atoms": 0.04}, "gap_eV": {"r²SCAN+rVV10": 2.05, "HSE06-D3(BJ)": 2.49}, "dipole_e_Å": -0.03}, {"state": "the surface after the step", "is": "a minimum", "lengths_Å": {"Ge85–Si52": 2.4}, "bonded_neighbours_Å": {"Si52": "Si59 2.34, Si57 2.35, Si47 2.36, Ge85 2.40", "Ge85": "H86 1.53, H88 1.54, Si52 2.40, Ge89 2.41"}, "loewdin_charges_e": {"Si52": 0.04, "Ge85": 0.12, "mean of all atoms": 0.04}, "gap_eV": {"r²SCAN+rVV10": 2.05, "HSE06-D3(BJ)": 2.49}, "band_edges_from_the_vacuum_eV": {"r²SCAN+rVV10": {"highest_filled": -5.34, "lowest_empty": -3.28}, "HSE06-D3(BJ)": {"highest_filled": -5.57, "lowest_empty": -3.09}}, "dipole_e_Å": -0.03}], "notes_on_the_results": {"doubts": ["Another proposed path, which might be lower, came to nothing in DFT. What stays took another site."]}}], "other_sorts_that_were_searched": [{"sort": "a swap of its GeH₃ for the hydrogen of the face's Si–H", "equation": "Si–H* + Ge₂H₆ → Si–GeH₃* + GeH₄", "outcome": "The potential ranked it behind those above, so DFT didn't follow it."}, {"sort": "scission of its Ge–GeH₃ bond", "equation": "Ge₂H₆ → GeH₃* + GeH₃*", "outcome": "The potential ranked it behind those above, so DFT didn't follow it."}], "rates": {"about": "Rates are by transition-state theory, from each named method's energies on r²SCAN+rVV10's structures, with a value for each temperature. The spread is the range of the methods' logarithms. rev-vdW-DF2 and optB88-vdW are close kin, so their agreement shows little. Gases are ideal, with their translation, rigid rotation, symmetry number and spin. Calculated vibrations are r²SCAN+rVV10's harmonic ones, of the whole molecule and of the surface's light atoms that it engages. A small imaginary one counts as real, and any under 50 cm⁻¹ is raised to that. Estimated vibrations come from a rule of ours, which turns a gas's rigid motions into soft vibrations and is fitted to calculated ones, so their prefactors are only typical ones. On 919 calculated states, most of them outside that fit, it misses the free energy's thermal part by 12% on average (about 13-fold in a rate at 280 °C), and by far more with bulky ligands, so it's shifted to match a like calculated state where there is one. Every site is taken to cover 0.2 nm², to match the calculated one, to ignore its neighbours and to trap each molecule that strikes it while it's empty. Desorption follows from that by detailed balance. “At once” marks a constant over kT/h, about 10¹³ s⁻¹, where this theory fails and no spread is given. A reaction's rate is how fast an unreacted site is converted for good, if that were its only reaction. A product can fall back until its by-product leaves, or until a further step uses it up, which is assumed to take a second. Only the time that a site spends unreacted is counted, so a rate can exceed that step's. The rate includes the wait for a molecule, so it can't exceed the collisions, and methods that all reach that limit may still differ on the barrier. Tunnelling, other conformers and a weakly bound molecule's free gliding are left out, so the spread isn't the whole error. These are single steps on an ideal face, and not rates of growth.", "celsius": [150, 250, 350, 450], "gas_pressure_Pa": 10, "log10_collisions_with_a_site_per_second": [4.3, 4.3, 4.2, 4.2], "the_whole_molecule": {"vibrations": "calculated", "entropy_of_adsorption_J_per_mol_K_at_250_C_and_1_bar": -139, "desorption": {"log10_rate_constant_per_second": {"r²SCAN+rVV10": ["at once", "at once", "at once", "at once"], "rev-vdW-DF2": ["at once", "at once", "at once", "at once"], "optB88-vdW": [12.4, 13.0, "at once", "at once"], "HSE06-D3(BJ)": [12.2, 12.8, "at once", "at once"], "ωB97M-V": [12.8, "at once", "at once", "at once"]}}, "log10_share_of_sites_taken_if_it_did_not_react": {"r²SCAN+rVV10": [-9.5, -9.8, -10.1, -10.2], "rev-vdW-DF2": [-9.3, -9.7, -9.9, -10.1], "optB88-vdW": [-8.1, -8.7, -9.1, -9.4], "HSE06-D3(BJ)": [-7.8, -8.5, -8.9, -9.2], "ωB97M-V": [-8.5, -9.0, -9.4, -9.6], "spread": [1.7, 1.3, 1.2, 1.0]}}, "reactions": [{"equation": "Ge₂H₆ → GeH₂(GeH₃)* + H*, opening one of the face's Si–Si bonds", "note": "By r²SCAN+rVV10 at 350 °C its product mostly falls back, so its rate rests on the assumed further step, and would be higher if that is quicker.", "vibrations": "calculated", "over_its_transition_state_from_the_bound_molecule": {"log10_prefactor_per_second_at_250_C": 12.0, "arrhenius_activation_energy_eV_at_250_C": {"r²SCAN+rVV10": 2.33, "rev-vdW-DF2": 2.19, "optB88-vdW": 2.27, "HSE06-D3(BJ)": 2.25, "ωB97M-V": 2.65}, "log10_rate_constant_per_second": {"r²SCAN+rVV10": [-15.7, -10.4, -6.8, -4.2], "rev-vdW-DF2": [-14.1, -9.2, -5.8, -3.3], "optB88-vdW": [-15.1, -9.9, -6.4, -3.9], "HSE06-D3(BJ)": [-14.8, -9.7, -6.2, -3.7], "ωB97M-V": [-19.6, -13.6, -9.5, -6.5], "spread": [5.5, 4.4, 3.7, 3.2]}}, "log10_reverse_rate_constant_per_second": {"r²SCAN+rVV10": [-4.3, -1.0, 1.3, 2.9], "rev-vdW-DF2": [-2.9, 0.1, 2.2, 3.7], "optB88-vdW": [-3.6, -0.5, 1.7, 3.2], "HSE06-D3(BJ)": [-4.4, -1.1, 1.2, 2.8], "ωB97M-V": [-8.9, -4.8, -1.9, 0.1], "spread": [6.0, 4.9, 4.1, 3.6]}, "log10_rate_of_first_reaching_its_product_per_site_per_second": {"r²SCAN+rVV10": [-25.2, -20.3, -16.9, -14.4], "rev-vdW-DF2": [-23.4, -18.8, -15.7, -13.4], "optB88-vdW": [-23.2, -18.6, -15.5, -13.2], "HSE06-D3(BJ)": [-22.6, -18.2, -15.1, -12.9], "ωB97M-V": [-28.1, -22.6, -18.9, -16.1], "spread": [5.5, 4.4, 3.8, 3.2]}, "log10_rate_per_site_per_second_if_it_were_the_only_reaction": {"r²SCAN+rVV10": [-25.2, -20.3, -18.2, -17.3], "rev-vdW-DF2": [-23.4, -19.2, -17.9, -17.1], "optB88-vdW": [-23.2, -18.8, -17.2, -16.5], "HSE06-D3(BJ)": [-22.6, -18.2, -16.3, -15.7], "ωB97M-V": [-28.1, -22.6, -18.9, -16.5], "spread": [5.5, 4.4, 2.6, 1.6]}}, {"equation": "Si–H* + Ge₂H₆ → Si–GeH₃* + GeH₄", "vibrations": "calculated and estimated", "over_its_transition_state_from_the_bound_molecule": {"log10_prefactor_per_second_at_250_C": 12.1, "arrhenius_activation_energy_eV_at_250_C": {"r²SCAN+rVV10": 2.4, "rev-vdW-DF2": 2.2, "optB88-vdW": 2.25, "HSE06-D3(BJ)": 2.4, "ωB97M-V": 2.78}, "log10_rate_constant_per_second": {"r²SCAN+rVV10": [-16.4, -11.0, -7.3, -4.6], "rev-vdW-DF2": [-14.1, -9.1, -5.7, -3.2], "optB88-vdW": [-14.6, -9.5, -6.1, -3.5], "HSE06-D3(BJ)": [-16.5, -11.0, -7.3, -4.6], "ωB97M-V": [-21.0, -14.7, -10.4, -7.3], "spread": [6.9, 5.6, 4.7, 4.1]}}, "log10_chance_that_a_colliding_molecule_reacts_before_it_leaves": {"r²SCAN+rVV10": [-30.2, -25.1, -21.6, -19.0], "rev-vdW-DF2": [-27.7, -23.0, -19.8, -17.5], "optB88-vdW": [-27.1, -22.5, -19.4, -17.1], "HSE06-D3(BJ)": [-28.6, -23.8, -20.5, -18.1], "ωB97M-V": [-33.8, -28.0, -24.0, -21.1], "spread": [6.7, 5.5, 4.6, 4.0]}, "log10_rate_per_site_per_second_if_it_were_the_only_reaction": {"r²SCAN+rVV10": [-25.9, -20.8, -17.3, -14.8], "rev-vdW-DF2": [-23.4, -18.8, -15.6, -13.3], "optB88-vdW": [-22.7, -18.3, -15.2, -12.9], "HSE06-D3(BJ)": [-24.3, -19.5, -16.2, -13.9], "ωB97M-V": [-29.5, -23.7, -19.8, -16.9], "spread": [6.8, 5.4, 4.6, 4.0]}}, {"equation": "Si–H* + Ge₂H₆ → Si–GeH₂(GeH₃)* + H₂", "vibrations": "calculated and estimated", "over_its_transition_state_from_the_bound_molecule": {"log10_prefactor_per_second_at_250_C": 12.6, "log10_rate_constant_per_second": {"r²SCAN+rVV10": [-16.9, -11.3, -7.4, -4.6], "rev-vdW-DF2": [-15.5, -10.1, -6.5, -3.8], "optB88-vdW": [-16.7, -11.1, -7.3, -4.5], "HSE06-D3(BJ)": [-16.9, -11.3, -7.5, -4.7], "ωB97M-V": [-21.8, -15.2, -10.8, -7.5], "spread": [6.3, 5.1, 4.3, 3.7]}}, "log10_rate_per_site_per_second_if_it_were_the_only_reaction": {"r²SCAN+rVV10": [-26.4, -21.1, -17.5, -14.8], "rev-vdW-DF2": [-24.8, -19.8, -16.4, -13.9], "optB88-vdW": [-24.8, -19.8, -16.4, -13.9], "HSE06-D3(BJ)": [-24.8, -19.8, -16.4, -13.9], "ωB97M-V": [-30.3, -24.3, -20.1, -17.1], "spread": [5.5, 4.5, 3.7, 3.2]}}]}, "run_times": ["relaxations with a learned potential, and not DFT, 2 runs (92 atoms): 1 to 18 s each on one shared H100.", "anneals by molecular dynamics, and relaxations with a learned potential, and not DFT, 4 runs (87 to 92 atoms): 26 to 59 s each on one shared H100.", "search for poses with the learned potential PET-MAD-S 1.6.0 and D3 (92 atoms): 1,280 s on 16 vCPUs (AMD EPYC).", "r²SCAN+rVV10 relaxation in our DFT code, with the learned potential PET-MAD choosing the steps, 19 runs (84 to 92 atoms): 35 to 144 s each on 16 vCPUs (AMD EPYC, Intel Xeon).", "r²SCAN+rVV10 single point in our DFT code, with a search for lower electronic states, 26 runs (84 to 92 atoms): 55 to 287 s each on 16 vCPUs (AMD EPYC, Intel Xeon).", "r²SCAN+rVV10 relaxation of a molecule in our DFT code, with the learned potential PET-MAD choosing the steps, 3 runs (2 to 8 atoms): 35 to 80 s each on 8 vCPUs (Intel Xeon).", "r²SCAN+rVV10 single point of a molecule in our DFT code, with a search for lower electronic states, 3 runs (2 to 8 atoms): 19 to 85 s each on 8 vCPUs (AMD EPYC, Intel Xeon).", "search for the step's paths with the learned potential PET-MAD and D3(BJ), 5 runs (92 atoms): 1,350 to 3,697 s each on 16 vCPUs (AMD EPYC, Intel Xeon).", "first guesses at the step's saddles with the learned potential PET-MAD and D3(BJ), 5 runs (92 atoms): 211 to 320 s each on 16 vCPUs (AMD EPYC).", "searches for saddles and their ends with a learned potential, and not DFT, 15 runs (92 atoms): 6 to 574 s each on one shared H100.", "checks of the proposed structures with the learned potential PET-MAD and D3(BJ), 5 runs (92 atoms): 46 to 165 s each on 8 vCPUs (AMD EPYC, Intel Xeon).", "r²SCAN+rVV10 search for saddles and their ends in our DFT code, with the learned potential PET-MAD choosing the steps, 3 runs (92 atoms): 2,055 to 13,849 s each on 32 vCPUs (Intel Xeon).", "search for the lowest product with the learned potential PET-MAD and D3(BJ) (92 atoms): 166 s on 16 vCPUs (AMD EPYC).", "rev-vdW-DF2 single point in our DFT code, with a search for lower electronic states, 3 runs (84 to 92 atoms): 43 to 129 s each on 16 vCPUs (AMD EPYC, Intel Xeon).", "optB88-vdW single point in our DFT code, with a search for lower electronic states, 3 runs (84 to 92 atoms): 48 to 197 s each on 16 vCPUs (AMD EPYC, Intel Xeon).", "HSE06-D3(BJ) single point in our DFT code, with a search for lower electronic states, 3 runs (84 to 92 atoms): 251 to 432 s each on 16 vCPUs (AMD EPYC, Intel Xeon).", "ωB97M-V single point in our DFT code, with a search for lower electronic states, 3 runs (84 to 92 atoms): 1,958 to 2,677 s each on 16 vCPUs (Intel Xeon).", "rev-vdW-DF2 single point of a molecule in our DFT code, with a search for lower electronic states, 3 runs (2 to 8 atoms): 13 to 50 s each on 8 vCPUs (AMD EPYC, Intel Xeon).", "optB88-vdW single point of a molecule in our DFT code, with a search for lower electronic states, 3 runs (2 to 8 atoms): 13 to 38 s each on 8 vCPUs (AMD EPYC, Intel Xeon).", "HSE06-D3(BJ) single point of a molecule in our DFT code, with a search for lower electronic states, 3 runs (2 to 8 atoms): 14 to 45 s each on 8 vCPUs (AMD EPYC, Intel Xeon).", "ωB97M-V single point of a molecule in our DFT code, with a search for lower electronic states, 3 runs (2 to 8 atoms): 33 to 155 s each on 8 vCPUs (AMD EPYC, Intel Xeon).", "rev-vdW-DF2 single points on 4 structures in our DFT code, with a search for lower electronic states, 3 runs (92 atoms): 353 to 867 s each on 16 vCPUs (Intel Xeon).", "optB88-vdW single points on 4 structures in our DFT code, with a search for lower electronic states, 3 runs (92 atoms): 180 to 322 s each on 16 vCPUs (AMD EPYC, Intel Xeon).", "HSE06-D3(BJ) single points on 4 structures in our DFT code, with a search for lower electronic states, 3 runs (92 atoms): 977 to 2,123 s each on 16 vCPUs (AMD EPYC, Intel Xeon).", "ωB97M-V single points on 4 structures in our DFT code, with a search for lower electronic states, 3 runs (92 atoms): 12,185 to 15,651 s each on 16 vCPUs (Intel Xeon).", "r²SCAN+rVV10 force constants by finite differences in our DFT code, 8 runs (84 to 92 atoms): 105 to 2,257 s each on 16 vCPUs (AMD EPYC, Intel Xeon).", "r²SCAN+rVV10 force constants by finite differences in our DFT code (8 atoms): 173 s on 8 vCPUs (AMD EPYC)."]}